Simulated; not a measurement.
{"formula": "Na3Sr3Bi2P", "space_group": "P-62m", "property": "effective masses", "method": {"name": "r²SCAN+rVV10 without spin–orbit coupling or phonons, as the bare bands' conductivity masses, averaged over each edge's carriers at 300 K", "program": "The DFT code and BoltzTraP2 26.3.1", "known_error": "Without spin–orbit coupling, masses in compounds of Tl, Pb, Bi, Po or At can be far off, and in our tests on two lead chalcogenides were about four times the measured ones or more."}, "notes": ["A carrier's mass is the harmonic mean over directions.", "The distance to the next band is the least at one k-point, among the states within 0.1 eV of the edge.", "Spin–orbit coupling on its heavy atoms can change the masses markedly.", "The remaining notes are on the crystal's structure and ground state.", "Without spin–orbit coupling, the gap in r²SCAN+rVV10 of a compound of Pb, Bi or Po can be far wider than the real one, as it is in PbTe and Bi₂Te₃.", "With spin–orbit coupling a gap in r²SCAN+rVV10 is usually too narrow, so it needn't be nearer the real one than the gap without."], "structure": {"cell": {"a": 8.138, "c": 4.786}, "sites": [["Na", "3f", 0.2291, 0, 0], ["Sr", "3g", 0.6077, 0, 0.5], ["Bi", "2c", "1/3", "2/3", 0], ["P", "1b", 0, 0, 0.5]], "relaxed_in": "r²SCAN+rVV10", "starting_structure": "a calculated one, made by putting other elements into a structure from the Materials Project or the Crystallography Open Database and relaxing it with the learned potential PET-OMat"}, "values": {"electron_mass_mₑ": 0.14, "electron_masses_by_direction_mₑ": {"in the ab plane": 0.14, "along c": 0.13}, "electron_density_of_states_mass_mₑ": 0.13, "effective_density_of_conduction_states_at_300_K_per_cm3": 1.2e+18, "conduction_bottom_at": "Γ", "distance_to_the_next_conduction_band_eV": 0.3, "hole_mass_mₑ": 0.31, "hole_masses_by_direction_mₑ": {"in the ab plane": 1.9, "along c": 0.12}, "hole_density_of_states_mass_mₑ": 0.69, "effective_density_of_valence_states_at_300_K_per_cm3": 1.4e+19, "valence_top_at": "Γ", "distance_to_the_next_valence_band_eV": 0.27}, "ground_state": {"method": "r²SCAN+rVV10", "program": "dft", "energy_above_hull_meV_per_atom": 25, "magnetic_order": "none"}, "run_times": {"this_property": ["r²SCAN+rVV10 single point with band energies (9 atoms, 45 k-points, bands at 25 k-points): 14 s on 4 vCPUs (Intel Xeon).", "r²SCAN+rVV10 single point with band energies, 5 runs (9 atoms, 45 k-points): from 4 s (bands at 138 k-points) to 16 s (bands at 92 k-points) on 16 vCPUs, summing to 50 s.", "BoltzTraP2, band interpolation and Boltzmann transport (9 atoms, 5 bands, 302 irreducible k-points): 19 s on 4 vCPUs (AMD EPYC).", "Together these used 16 vCPU-minutes."]}}